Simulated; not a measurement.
{"formula": "TaCoRuPt", "space_group": "Pmmm", "property": "magnetic ground state among collinear orders", "method": {"name": "r²SCAN", "program": "dft", "known_error": "On metals of V to Ni other than oxides and halides in our tests, it told rightly whether a magnet has a net moment or is an antiferromagnet in 82 of 96, made strong magnets' net moments 14% too large on average, and gave moments to 13 of 22 that have no magnetic order. Its competing phases and elements may have used any of our builds. Put on one zero, their energies agreed within 0.13 meV per atom in nine of ten, but about one magnetic run in fifty ended in another state."}, "notes": ["The moments are spins alone, and a site's is that within a sphere whose radius is about 0.4 of its atom's shortest bond.", "The values with spin–orbit coupling rest on a further run, with no atom moved and the spins started along c. All the others leave it out.", "r²SCAN puts the magnetic metals Cr, Fe and Co too low in energy beside many of their compounds, so one that has been made can seem unstable, most of all where that element is among its competing phases.", "Plain r²SCAN's moments in the antiferromagnetic metals that we tested were about right where the measured ones are large, but 1 to 2 μB too high where those are about 2 μB or less. Plain r²SCAN also gives moments, small or large, to many metals that have no magnetic order."], "caution": "Some of these results are doubtful; see the notes after them.", "values": {"magnetic_order": "antiferromagnetic", "kind_of_order_is_decided_in_this_method": true, "net_moment_μB_per_formula_unit": 0.0, "site_moments_μB": {"Co": [1.57, -1.57]}, "with_spin_orbit": {"sizes_of_spin_moments_μB": {"Co": 1.58}}, "without_it_on_the_same_k_points": {"sizes_of_spin_moments_μB": {"Co": 1.59}}, "list_of_orders": [{"order": "the ground state's order (spins opposed in none of the Co–Co pairs at 3.74 Å, all at 3.86 Å and all at 3.95 Å)", "energy_meV_per_magnetic_atom": -22}, {"order": "spins opposed in none of the Co–Co pairs at 3.74 Å, all at 3.86 Å and none at 3.95 Å", "energy_meV_per_magnetic_atom": -3.2}, {"order": "parallel spins", "energy_meV_per_magnetic_atom": 0}, {"order": "spins opposed in all of the Co–Co pairs at 3.74 Å, none at 3.86 Å and all at 3.95 Å", "energy_meV_per_magnetic_atom": 3.3}]}, "structure": {"cell": {"a": 3.837, "b": 3.735, "c": 3.961}, "sites": [["Ta", "1a", 0, 0, 0], ["Co", "1d", 0.5, 0, 0.5], ["Ru", "1f", 0.5, 0.5, 0], ["Pt", "1g", 0, 0.5, 0.5]], "relaxed_in": "r²SCAN", "starting_structure": "a calculated one from the Alexandria database"}, "ground_state": {"method": "r²SCAN", "program": "dft", "energy_above_hull_meV_per_atom": 8}, "notes_on_the_results": {"notes": ["By their coarse meshes of k-points, the list's energies can be several meV off.", "Spins are parallel out to 3.73 Å, and opposed in all of the Co–Co pairs at 3.84 Å and in all at 3.96 Å. The spins form alternating (101) layers, 2.8 Å apart.", "This is the lowest state found from ten collinear starts. The list's distances and energies, per Co, are from rougher runs with fewer k-points, on the structure relaxed from parallel spins. With the two compared states relaxed and with the full k-points, this state lies 25 meV per Co below parallel spins. The list leaves out further states, from +11.7 up."]}}